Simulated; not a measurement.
{"formula": "BaAuSb2", "space_group": "Cmcm", "property": "plasma frequency and Fermi velocity", "method": {"name": "r²SCAN+rVV10", "program": "The DFT code and BoltzTraP2 26.3.1", "known_error": "In our tests on 28 metals, its plasma frequencies missed the measured ones by 13% in the median and were mostly too high, most of all in the magnets Fe and FeSn, at 1.7 and 2.6 times the measured."}, "notes": ["BoltzTraP2 interpolated the bands from 1050 irreducible k-points. The sums over the Fermi surface are at 300 K, without spin–orbit coupling. The plasma frequency is Drude's, unscreened. All electrons are taken to have one mean free path λ, which isn't calculated. Correlations that make electrons heavier are left out."], "structure": {"cell": {"a": 4.93, "b": 18.58, "c": 5.197}, "sites": [["Ba", "4c", 0, 0.1059, 0.25], ["Au", "4c", 0, 0.3168, 0.25], ["Sb", "4c", 0, 0.4646, 0.25], ["Sb", "4c", 0, 0.7477, 0.25]], "relaxed_in": "r²SCAN+rVV10", "starting_structure": "a calculated one from the Alexandria database"}, "values": {"plasma_frequency_eV": 4.73, "rms_fermi_velocity_1e5_m_per_s": 8.8, "resistivity_times_mean_free_path_1e-16_ohm_m2": 20.3, "lowest_plasma_frequency_eV": 1.56, "highest_plasma_frequency_eV": 6.58, "resistivity_times_mean_free_path_along_best_axis_1e-16_ohm_m2": 11.1, "resistivity_times_mean_free_path_along_worst_axis_1e-16_ohm_m2": 135}, "ground_state": {"method": "r²SCAN+rVV10", "program": "dft", "energy_above_hull_meV_per_atom": 54, "magnetic_order": "none"}, "notes_on_the_results": {"notes": ["The plasma frequency is 6.58 eV along c, 4.62 along a and 1.56 along b, with a root mean square of 4.73. On their own k-mesh, these sums have 0.33 states per eV and atom at the Fermi level.", "The resistivity times λ is 11.1 × 10⁻¹⁶ Ω m² along c, 19.8 along a and 135 along b, with a harmonic mean of 20.3."]}, "run_times": {"this_property": ["r²SCAN+rVV10 single point with band energies, 7 runs (8 atoms, 216 k-points): from 11 s (bands at 68 k-points) to 27 s (bands at 1,050 k-points) on 16 vCPUs (AMD EPYC), summing to 1.9 min.", "BoltzTraP2, band interpolation and Boltzmann transport, 4 runs (8 atoms, 5 bands): from 4 s (68 irreducible k-points) to 9 s (1,050 irreducible k-points) on 4 vCPUs (AMD EPYC), summing to 24 s.", "Together these used 32 vCPU-minutes."]}}